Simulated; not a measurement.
{"formula": "Ti2Fe2IrPtAl2", "space_group": "P-4m2", "property": "Mössbauer parameters", "of": {"nucleus": "193Ir"}, "method": {"name": "r²SCAN", "program": "dft", "known_error": "In our tests its isomer shifts missed 7 measured ones by 0.12 mm/s on average, of a range of 2.5, but none was in an alloy."}, "notes": ["The parameters are for atoms at rest. They are calculated with harder PAW data than usual. Velocities are for the γ ray of 73 keV.", "The hyperfine field rests on the calculated magnetic order, leaves out its orbital and dipolar parts, which can be as large, and isn't given as a value. It has hardly been tested at this nucleus, and may be several times off.", "The isomer shift is against Ir metal, from the density at the nucleus by a straight line that is fitted to the measured shifts of 7 sites. So few sites make the known error itself unsure, and five of them are complex ions, which we calculated in salts of our own choice. We have compared this nucleus's splitting with measurement in only one oxide, where they agreed.", "Spin–orbit coupling is left out, which can move the gradients at and beside Ir and Pt. In our tests it moved some heavy elements' by next to nothing, and Bi's in Bi₂Se₃ by over half.", "The remaining notes are on the crystal's structure and ground state.", "r²SCAN puts the magnetic metals Cr, Fe and Co too low in energy beside many of their compounds, so one that has been made can seem unstable, most of all where that element is among its competing phases.", "r²SCAN can give a metal moments that are too large, or that the real one lacks, and can choose the wrong order."], "caution": "Some of these results are doubtful; see the notes after them.", "values": {"sites": {"Ir": {"isomer_shift_mm_per_s": 1.07, "quadrupole_splitting_mm_per_s": null, "contact_hyperfine_field_T": null}}}, "structure": {"cell": {"a": 4.228, "c": 6.066}, "sites": [["Ti", "2g", 0, 0.5, 0.2462], ["Fe", "1a", 0, 0, 0], ["Fe", "1c", 0.5, 0.5, 0.5], ["Ir", "1b", 0.5, 0.5, 0], ["Pt", "1d", 0, 0, 0.5], ["Al", "2g", 0, 0.5, 0.7513]], "relaxed_in": "r²SCAN", "starting_structure": "a calculated one from the Open Quantum Materials Database"}, "ground_state": {"method": "r²SCAN", "program": "dft", "energy_above_hull_meV_per_atom": 1, "magnetic_order": "antiferromagnetic"}, "notes_on_the_results": {"notes": ["At Ir the quadrupole splitting comes out as 0.40 mm/s in size. That isn't given as a value, since a coarser mesh of k-points changes it by 0.11 mm/s.", "At Ir the calculation gives a contact hyperfine field of size 2.0 T.", "The remaining notes are on the crystal's structure and ground state.", "In its magnetic order, a distortion shifts atoms by up to 0.01 Å, which is averaged out in the structure that is given."]}, "run_times": {"this_property": ["r²SCAN single point with electric field gradients, 2 runs (32 atoms, spin-polarised, 800 eV cutoff): 5.7 min (128 k-points) and 12 min (250 k-points) on 16 vCPUs (AMD EPYC)."]}}